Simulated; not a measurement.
{"formula": "Pa2SeBr8", "space_group": "C2/m", "property": "electric field gradients and quadrupole couplings", "method": {"name": "r²SCAN+rVV10", "program": "dft", "known_error": "In our tests on 74 crystals, 83 quadrupole couplings of various elements lay typically 10% from the measured ones, and within 25% four times in five, though small ones can be far off."}, "notes": ["The gradients are for atoms at rest. Vzz is the tensor's principal value of largest size. A coupling is the size of eQVzz/h, for the isotope's tabulated quadrupole moment Q (Stone, IAEA, INDC(NDS)-0833, 2021). A site's number counts its element's sites in the structure's order. The gradients are calculated with harder PAW data than usual, which can change the gradients at elements other than Pa by about a tenth.", "Spin–orbit coupling is left out, which can move the gradients at and beside Pa. In our tests it moved some heavy elements' by next to nothing, and Bi's in Bi₂Se₃ by over half.", "The remaining notes are on the crystal's structure and ground state.", "Few compounds of Pa have been made, so a missing competing phase is likelier than usual.", "Where empty 5f levels set the gap, that in r²SCAN+rVV10 can be far narrower than a hybrid functional's, and we haven't tested it against measurement.", "With spin–orbit coupling a gap in r²SCAN+rVV10 is usually too narrow, so it needn't be nearer the real one than the gap without."], "caution": "Some of these results are doubtful; see the notes after them.", "structure": {"cell": {"a": 14.133, "b": 8.848, "c": 7.645, "beta": 113.42}, "sites": [["Pa", "4i", 0.1936, 0, 0.0067], ["Se", "2a", 0, 0, 0], ["Br", "4i", 0.1288, 0, 0.6326], ["Br", "4i", 0.2955, 0, 0.3826], ["Br", "8j", 0.137, 0.3128, 1.0048]], "relaxed_in": "r²SCAN+rVV10", "starting_structure": "a calculated one from the Alexandria database"}, "values": {"sites": {"Pa": {"Vzz_1e21_V_per_m2": -18.1, "asymmetry": 0.84, "Vzz_axis": "towards a neighbouring Br"}, "Se": {"Vzz_1e21_V_per_m2": 3.25, "asymmetry": 0.75}, "Br1": {"Vzz_1e21_V_per_m2": 5.56, "asymmetry": 0.15, "isotope": "79Br", "quadrupole_coupling_size_MHz": 41.5, "highest_NQR_line_MHz": 20.8}, "Br2": {"Vzz_1e21_V_per_m2": 6.03, "asymmetry": 0.16, "isotope": "79Br", "quadrupole_coupling_size_MHz": 45.0, "highest_NQR_line_MHz": 22.6}, "Br3": {"Vzz_1e21_V_per_m2": 13.7, "asymmetry": 0.73, "isotope": "79Br", "quadrupole_coupling_size_MHz": 102, "highest_NQR_line_MHz": 55.6}}}, "ground_state": {"method": "r²SCAN+rVV10", "program": "dft", "energy_above_hull_meV_per_atom": 63, "magnetic_order": "none"}, "notes_on_the_results": {"notes": ["Where the asymmetry is near 1, Vzz's sign and axis say little.", "The remaining notes are on the crystal's structure and ground state.", "The crystal's relaxation moved far from the starting structure."]}, "run_times": {"this_property": ["r²SCAN+rVV10 single point with electric field gradients (11 atoms, 105 k-points, 800 eV cutoff): 94 s on 16 vCPUs (Intel Xeon)."]}}